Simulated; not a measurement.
{"formula": "CuGeAsS", "space_group": "R3m", "property": "point defect", "of": {"defect": "Mg on Cu's site"}, "method": {"name": "r²SCAN supercell at one k-point, searched from several starting structures in PBEsol, corrected for its size, and set against HSE06's band edges", "program": "VASP 6.6.1, with our DFT code for the band edges and the permittivity, and pydefect 0.10.1 for the correction", "known_error": "Twenty donors' levels were 0.15 eV from measured ones on average, but the seven deeper than 0.1 eV were 0.4 off and the worst 1.4; formation energies were 0.5 eV off for Schottky and Frenkel pairs, nearly all in halides, and a like calculation of neutral oxygen vacancies was 0.8 eV off; those tests had no host whose gap r²SCAN closes."}, "notes": ["Charges from +1 to −1 were calculated, in a supercell of 48 atoms whose images lie 10.2 Å apart. There, at one mean-value k-point, away from Γ, VASP relaxed nine defect structures with PBEsol, and then, with r²SCAN, the best at each charge that the defect held. A relaxation stops, often at its first step in the second functional, once it is predicted to gain under 4 meV more in the first or 8 meV in the second, and that gain is counted. One that runs out of steps may have up to 50 meV left. The size correction (after Kumagai and Oba) uses a static permittivity of 11.7 to 11.8 by axis, from our DFT code's perturbation theory with r²SCAN. That functional gives this crystal next to no gap, so the permittivity is a rough one, from a coarse k-mesh that avoids the points of high symmetry, and with the response to a field in HSE06.", "The remaining notes are on the crystal's structure and ground state.", "r²SCAN puts Cu's and Ag's filled d levels too high, so such a compound's gap is typically 0.6 to 1.1 eV too narrow, and can close."], "caution": "Some of these results are doubtful; see the notes after them.", "values": {"host_band_gap_eV": 0.39, "stable_charges": [1, 0], "transition_levels": [{"charges": "+1/0", "above_valence_band_eV": 0.37, "below_conduction_band_eV": 0.02, "kind": "shallow donor"}], "formation_energy_with_fermi_level_at_valence_band_top_eV": {"+1": 0.61, "0": 0.98}, "formation_energy_with_fermi_level_in_mid_gap_eV": 0.8, "growth_for_these_energies": {"favours_the_defect": "most", "chemical_potentials_from_elements_at_0_K_eV": {"Mg": -2.44, "Cu": -0.02}, "in_equilibrium_with": ["solid GeAs from the Materials Project", "solid MgS from the Materials Project"]}}, "structure": {"cell": {"a": 3.843, "c": 18.811}, "sites": [["Cu", "3a", 0, 0, 0], ["Ge", "3a", 0, 0, 0.4823], ["As", "3a", 0, 0, 0.8728], ["S", "3a", 0, 0, 0.3642]], "relaxed_in": "r²SCAN", "starting_structure": "a calculated one from the Alexandria database"}, "ground_state": {"method": "r²SCAN", "program": "our DFT code", "energy_above_hull_meV_per_atom": 0, "magnetic_order": "none"}, "notes_on_the_results": {"notes": ["Aligned by the mean electrostatic potential, HSE06's valence-band top lies 0.51 eV below r²SCAN's, and its conduction-band bottom 0.10 eV below r²SCAN's, whose bands overlap by 0.02 eV with the supercell's settings. Since its bands meet or nearly do, r²SCAN's edges needn't be the same states as HSE06's, so whatever rests on them is rough. Unless it is said below, a deep level stays put while those edges move, so its depth changes by that edge's shift.", "The level (+1/0) is shallow: no deeper state of its electron was found by a search that began in PBEsol, and a hydrogen-like model with a calculated band mass of 0.2 free-electron masses binds it by roughly 0.02 eV.", "At a charge of +1, it has 3 S at 2.40 Å and 1 As at 2.60 Å, where Cu had 3 S at 2.29 Å and 1 As at 2.39 Å.", "At a charge of −1 the extra electrons spread widely from each of the search's usual starting structures that settled in PBEsol, whose conduction band lies too low. So four distorted starting structures were relaxed again at a k-point where that band lies 0.40 eV higher. The lowest structure that kept those electrons localised was relaxed in r²SCAN at the usual k-point, and kept them there too.", "With the Fermi level at the valence-band top, the formation energy is 2.77 eV at a charge of −1. By these runs that charge is never stable, and in a larger cell the defect may not keep it.", "With so narrow a gap in r²SCAN the bands are far from parabolic, so the band mass is rough, and so is a shallow level's depth. Only the nearest neighbours are listed, so longer bonds may be left out."]}, "run_times": {"this_property": ["Our DFT code, r²SCAN single point, 2 runs (4 atoms): 3 s (108 k-points) and 12 s (2,916 k-points) on 4 vCPUs (AMD EPYC).", "Our DFT code, HSE06 single point with band energies, 3 runs (4 atoms, 196 k-points): from 29 s to 47 s (both of those: bands at 3 k-points) on 16 vCPUs (AMD EPYC), summing to 1.9 min.", "Our DFT code, HSE06 single point (4 atoms, 196 k-points): 29 s on 16 vCPUs (AMD EPYC).", "Our DFT code, r²SCAN single point with band energies (4 atoms, 256 k-points, bands at 4 k-points): 7 s on 4 vCPUs (AMD EPYC).", "Our DFT code, r²SCAN DFPT permittivity and Born charges with their ground state, stopped by an error (4 atoms, 108 k-points): 5 s on 16 vCPUs (AMD EPYC).", "Our DFT code, HSE06 DFPT permittivity and Born charges with their ground state (4 atoms, 108 k-points): 8.4 min on 16 vCPUs (AMD EPYC).", "Our DFT code, r²SCAN DFPT Γ-point phonons with their ground state (4 atoms, 108 k-points): 3.8 min on 4 vCPUs (AMD EPYC).", "pydefect, finite-size charge corrections, 9 runs: 1 to 3 s each on 4 vCPUs (AMD EPYC), summing to 22 s.", "Its runs, timed or not, include those on the perfect crystal, and any on an element, but not those behind its hull of competing phases."]}}